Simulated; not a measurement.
{"formula": "Ba3LaInO6", "space_group": "R-3c", "property": "spin–orbit splittings at the band edges", "method": {"name": "r²SCAN with spin–orbit coupling", "program": "dft", "known_error": "In our tests on 11 semiconductors with no atom heavier than tellurium, r²SCAN's split-off energies were typically 5% under the measured ones (in Carrier and Wei, arXiv:cond-mat/0403409), while its gaps are usually too narrow, and its spin splittings have had only one test against measurement (Sakano et al., arXiv:1205.3005)."}, "notes": ["The bands, and so the gap, were made self-consistent with spin–orbit coupling, with no atom moved.", "The crystal has an inversion, which with time reversal keeps every level twofold, so no band's spins are split.", "The remaining notes are on the crystal's structure and ground state.", "The gap in r²SCAN is typically 20 to 30% too narrow, by our tests."], "values": {"r²SCAN_gap_without_the_coupling_eV": 3.63, "r²SCAN_gap_with_the_coupling_eV": 3.63, "valence_top_at": "Γ", "conduction_bottom_at": "Γ", "valence_spin_splitting_meV": 0, "valence_spin_splitting_coefficient_α_eV_Å": 0, "conduction_spin_splitting_meV": 0, "conduction_spin_splitting_coefficient_α_eV_Å": 0}, "structure": {"cell": {"a": 10.523, "c": 12.231}, "sites": [["Ba", "18e", 0.3638, 0, 0.25], ["La", "6a", 0, 0, 0.25], ["In", "6b", 0, 0, 0], ["O", "36f", 0.0207, 0.1761, 0.3883]], "relaxed_in": "r²SCAN", "starting_structure": "a guess, made by putting other elements into another crystal's structure, and relaxing or resizing it with learned potentials"}, "ground_state": {"method": "r²SCAN", "program": "dft", "energy_above_hull_meV_per_atom": 0, "magnetic_order": "none"}, "notes_on_the_results": {"notes": ["Without the coupling, neither edge is a threefold level that lies clear of the other bands, so no split-off energy is given."]}, "run_times": {"this_property": ["r²SCAN+SOC single point with band energies (22 atoms, 32 k-points, with a search for the band edges over many further k-points): 26 s on 16 vCPUs (AMD EPYC)."]}}